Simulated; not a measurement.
{"material": "amorphous Si₅₅N₂₈C₁₂H₅ at 2.424 g/cm³", "nominal_atomic_percent": {"C": 12.0, "H": 5.0, "N": 28.0, "Si": 55.0}, "how_its_cells_were_made": "Learned potentials (NEPs) cooled 6 melts of about 103 atoms (starting temperature 3400 to 4000 K) at 7.5 to 33 K/ps, at the stated density. Of several coolings of each, the amorphous one of lowest energy was annealed by the learned potential PET-MAD. The amorphous ones were 2 from NEP89 and 4 from the NEP fitted to PBEsol. VASP, in r²SCAN+rVV10 without spin, then relaxed each glass's atoms at 0 K. Springs hindered gas molecules from forming while it was hot. The density is an input. So fast a quench leaves far more dangling bonds than a real film has, and the composition may really crystallise or unmix.", "cell": "Number 4 of 6. One cell's values scatter about the glass's.", "atoms_in_the_cell": {"C": 13, "H": 5, "N": 29, "Si": 58}, "structure": {"method": "A learned potential's quench, last relaxed in r²SCAN+rVV10 by our DFT code.", "cubic_cell_side_angstrom": 11.459, "positions_angstrom": {"C": [[0.79, 3.84, 2.81], [0.03, 9.34, 5.3], [10.58, 1.01, 4.09], [6.97, 9.57, 2.91], [7.37, 9.57, 1.61], [5.45, 4.78, 2.19], [10.8, 4.1, 3.37], [3.46, 4.17, 4.07], [7.82, 1.88, 6.87], [8.81, 8.2, 5.48], [9.67, 0.32, 4.87], [1.14, 3.01, 1.59], [1.2, 10.44, 4.89]], "H": [[10.89, 9.54, 2.47], [6.52, 7.91, 10.3], [5.28, 0.7, 7.27], [8.53, 8.4, 10.87], [5.33, 2.56, 0.43]], "N": [[10.56, 2.43, 7.96], [10.54, 11.24, 8.93], [6.84, 0.46, 4.3], [0.62, 0.25, 1.81], [6.37, 3.91, 4.9], [6.13, 9.45, 5.43], [6.09, 7.16, 3.76], [2.24, 9.47, 2.44], [10.01, 5.54, 0.89], [0.33, 1.79, 10.51], [9.98, 2.09, 1.37], [0.64, 7.57, 1.06], [7.39, 1.09, 1.34], [3.63, 8.59, 4.94], [4.17, 10.99, 3.93], [8.88, 1.5, 10.33], [7.72, 3.73, 0.55], [7.57, 6.6, 1.08], [9.32, 4.0, 5.78], [5.17, 2.02, 3.02], [3.31, 6.92, 2.68], [10.42, 7.08, 3.21], [8.46, 7.59, 6.81], [8.23, 5.28, 3.34], [0.8, 3.34, 5.71], [3.43, 0.32, 1.42], [8.21, 2.46, 3.7], [2.25, 1.48, 3.82], [11.28, 6.13, 5.69]], "Si": [[0.68, 2.25, 7.13], [9.76, 10.08, 5.75], [3.44, 0.37, 9.66], [5.14, 7.41, 10.05], [9.85, 5.52, 2.67], [3.55, 5.21, 2.39], [4.88, 7.27, 7.77], [9.05, 3.17, 7.34], [10.42, 1.43, 9.46], [10.6, 7.58, 4.85], [9.13, 10.46, 8.21], [10.68, 6.3, 9.21], [2.82, 9.82, 4.06], [7.25, 6.4, 7.37], [0.62, 6.48, 7.27], [2.34, 7.96, 1.61], [0.79, 0.4, 3.6], [5.16, 3.63, 3.65], [10.65, 8.2, 1.89], [3.62, 8.72, 11.23], [1.59, 0.09, 6.52], [1.66, 4.62, 1.17], [1.89, 3.17, 4.2], [4.29, 7.22, 4.11], [3.81, 5.41, 5.45], [6.8, 6.03, 2.59], [0.22, 8.73, 7.12], [3.75, 0.96, 3.02], [6.83, 11.07, 0.52], [9.57, 8.16, 8.11], [8.6, 5.13, 9.01], [7.67, 0.28, 9.72], [7.17, 8.42, 4.43], [1.96, 10.8, 1.27], [8.08, 1.2, 5.22], [3.18, 4.11, 9.15], [4.66, 9.1, 6.31], [8.43, 8.18, 0.89], [5.85, 10.55, 4.12], [0.09, 6.11, 0.17], [3.78, 11.15, 7.39], [6.49, 1.57, 8.05], [9.92, 2.45, 3.08], [10.94, 4.45, 5.23], [6.85, 1.5, 2.93], [5.05, 5.05, 10.25], [8.04, 4.03, 4.53], [5.87, 4.79, 6.33], [5.94, 3.91, 0.6], [4.49, 11.05, 0.22], [1.79, 2.14, 9.43], [8.43, 5.3, 0.13], [8.51, 2.15, 0.47], [5.36, 3.63, 8.35], [0.18, 1.74, 0.85], [2.0, 10.15, 10.39], [2.87, 5.8, 7.51], [0.61, 10.5, 8.52]]}}, "density": {"method": "It's an input.", "g_per_cm3": 2.42}, "pressure": {"method": "The static pressure at that density, in r²SCAN+rVV10 by our DFT code.", "known_error": "It was within 1.5 GPa of VASP's in 19 films. It depends on the quench, and isn't a prediction of a deposited film's stress.", "gpa": -5.8}, "thermal_conductivity": {"method": "Calculated by the harmonic theory of Allen and Feldman, in r²SCAN+rVV10 without spin, by our plane-wave PAW DFT code. That relaxed the cell's atoms again at its volume, to 0.003 eV/Å, and found its force constants by perturbation theory, at 500 eV and the k-point (¼, ¼, ¼). They were interpolated to 4×4×4 wavevectors. The long-ranged forces of the Born charges are left out in this cell, where the filled and empty levels at that k-point, which may be a defect's, lie within 0.5 eV, and the levels there are smeared by 0.05 eV. A mode's diffusivity sums its couplings to the others by the heat flux, and we gave that sum's delta function a Gaussian's standard deviation of 1.4 meV, which is four spacings of the lower half of the modes. The modes have Bose–Einstein statistics, and the structure is frozen at every temperature. Anharmonicity, the long free paths of sound waves, any electrons' heat and a film's interfaces are left out.", "known_error": "It failed its check, and can read far too low. For 17 films of silicon nitride, silicon and carbon at room temperature, it gave a median 0.7 of the measured value, and 0.4 to 1.0 for eight in ten. It told them apart no better than one constant does. Hydrogenated silicon came out at a third of the measured value, and a bulk diamond-like carbon at under a tenth. Three carbon films read 0.8 to 1.5 at room temperature, and 0.4 to 0.9 at 100 K.", "cautions": ["Some of these results are doubtful; see the notes after them."], "at_300_k_w_per_m_k": 0.899, "along_x_y_and_z_at_300_k_w_per_m_k": [0.947, 0.928, 0.823], "by_temperature_w_per_m_k": {"100 K": 0.422, "150 K": 0.62, "200 K": 0.752, "250 K": 0.839, "300 K": 0.899, "400 K": 0.971, "500 K": 1.01, "600 K": 1.03}, "notes_on_the_results": {"cautions": ["In this cell, halving or doubling the Gaussian changes the value at 300 K by 10%.", "In this cell, halving or doubling the Gaussian changes the value at 100 K by 21%."]}}, "run_times": ["r²SCAN+rVV10 relaxation, perturbation theory and Allen–Feldman sums in our DFT code (105 atoms): 576 s on 16 vCPUs (AMD EPYC)."]}